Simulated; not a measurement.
{"formula": "C15H18O3S2", "space_group": "Cc", "property": "orbital make-up of the electronic states", "method": {"name": "r²SCAN+rVV10, with Löwdin's projections of the states", "program": "our DFT code", "known_error": "In our tests on 61 crystals, our DFT code and VASP agreed within 0.05 eV on a centre and 1 point on a share nine times in ten, but another choice of orbitals often changes a share by 10 to 60% of itself, and typically moves a centre by 0.1 eV, or by 0.3 for an early metal's d and 0.7 for a metal's p."}, "notes": ["Our DFT code projects the states on free atoms' orbitals, made orthogonal by Löwdin's method, and our own script averages over energy, so counts and shares are approximate.", "A shell's centre is the mean energy of the middle 80% of its filled states, over all its element's atoms, and its marks are the means around their 10% and 90% points. Its count includes its share of the bonds, so a formally empty shell has one too.", "What a shell has below the lowest energy that is counted, as in the 2s bands of N, O and F, is left out, so its count can be short.", "Energies are from the valence-band top, and states are counted down to −12 eV. A shell may have gaps between its marks, so its centre is a mean and needn't be a level. Weight in a distant band can pull a mark far out, and the centre too.", "The shares of the highest filled and the lowest empty state are means over any states that are degenerate with them. Those within 0.3 eV can differ, since a flatter band nearby can outweigh that state.", "The rest of the states lies in shells that aren't named, such as most elements' outer s, or in no orbital, as between the atoms.", "The remaining notes are on the crystal's structure and ground state.", "In a crystal of molecules, the gap in r²SCAN+rVV10 was typically 35 to 45% narrower than by G₀W₀ in our tests."], "values": {"filled_shells": {"C 2p": {"electrons_per_atom": 2.9, "centre_eV": -4.6, "lower_mark_eV": -8.6, "upper_mark_eV": -1.2}, "H 1s": {"electrons_per_atom": 0.7, "centre_eV": -5.16, "lower_mark_eV": -9.2, "upper_mark_eV": -3.0}, "O 2p": {"electrons_per_atom": 4.7, "centre_eV": -3.77, "lower_mark_eV": -6.9, "upper_mark_eV": -1.3}, "S 3p": {"electrons_per_atom": 2.7, "centre_eV": -4.35, "lower_mark_eV": -8.6, "upper_mark_eV": -0.7}}, "shares_within_0.3_eV_of_the_valence_band_top_percent": {"C 2p": 70, "O 2p": 21, "S 3p": 5, "H 1s": 1, "the rest": 2}, "shares_within_0.3_eV_of_the_conduction_band_bottom_percent": {"C 2p": 78, "O 2p": 10, "S 3p": 6, "H 1s": 1, "the rest": 5}, "shares_of_the_highest_filled_state_percent": {"C 2p": 74, "O 2p": 18, "S 3p": 5, "H 1s": 1, "the rest": 2}, "shares_of_the_lowest_empty_state_percent": {"C 2p": 78, "O 2p": 10, "S 3p": 5, "H 1s": 1, "the rest": 6}}, "structure": {"cell": {"a": 7.744, "b": 15.068, "c": 12.598, "beta": 103.39}, "sites": [["C", "4a", 0, 0.0221, 0], ["C", "4a", 0.0363, 0.106, 0.9396], ["C", "4a", 0.0643, 0.3321, 0.7931], ["C", "4a", 0.0968, 0.2799, 0.9879], ["C", "4a", 0.0978, 0.1807, 0.0233], ["C", "4a", 0.1598, 0.2958, 0.8853], ["C", "4a", 0.1789, 0.088, 0.776], ["C", "4a", 0.1892, 0.0877, 0.8862], ["C", "4a", 0.2211, 0.3314, 0.0803], ["C", "4a", 0.3489, 0.2805, 0.8823], ["C", "4a", 0.3612, 0.0622, 0.9467], ["C", "4a", 0.3908, 0.306, 0.7902], ["C", "4a", 0.3681, 0.3691, 0.3548], ["C", "4a", 0.4076, 0.1842, 0.4789], ["C", "4a", 0.4752, 0.0436, 0.8819], ["H", "4a", 0.0668, 0.1044, 0.7106], ["H", "4a", 0.1109, 0.4786, 0.4059], ["H", "4a", 0.1188, 0, 0.0583], ["H", "4a", 0.1687, 0.3276, 0.1531], ["H", "4a", 0.2259, 0.4011, 0.0578], ["H", "4a", 0.261, 0.3532, 0.3945], ["H", "4a", 0.355, 0.3038, 0.0994], ["H", "4a", 0.3112, 0.2105, 0.4092], ["H", "4a", 0.3268, 0.4257, 0.3008], ["H", "4a", 0.3626, 0.2007, 0.5523], ["H", "4a", 0.3985, 0.0569, 0.0348], ["H", "4a", 0.3888, 0.313, 0.3051], ["H", "4a", 0.4101, 0.1122, 0.4712], ["H", "4a", 0.4425, 0.2507, 0.9505], ["H", "4a", 0.3977, 0.4653, 0.545], ["H", "4a", 0.4264, 0.1485, 0.2706], ["H", "4a", 0.4564, 0.4694, 0.9403], ["H", "4a", 0.5147, 0.3033, 0.7646], ["O", "4a", 0.1448, 0.1633, 0.1197], ["O", "4a", 0.1452, 0.2937, 0.605], ["O", "4a", 0.2173, 0.4435, 0.6817], ["S", "4a", 0.1993, 0.3494, 0.7008], ["S", "4a", 0.3753, 0.0577, 0.7467]], "relaxed_in": "r²SCAN+rVV10", "starting_structure": "a measured one from the Crystallography Open Database"}, "ground_state": {"method": "r²SCAN+rVV10", "program": "our DFT code", "energy_above_hull_meV_per_atom": 212, "magnetic_order": "none"}, "notes_on_the_results": {"notes": ["The remaining notes are on the crystal's structure and ground state.", "Its volume ends 7% smaller than in the measured structure from which it began. The calculation leaves out thermal and zero-point expansion."]}, "run_times": {"this_property": ["Our DFT code, r²SCAN+rVV10 single point with density of states (76 atoms, 48 k-points, 405-point k-mesh for the density of states): 7.2 min on 16 vCPUs (Intel Xeon)."]}}